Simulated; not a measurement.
{"formula": "KTaO3", "space_group": "Pm-3m", "property": "effective masses", "method": {"name": "r²SCAN without spin–orbit coupling or phonons, as the bare bands' conductivity masses, averaged over each edge's carriers at 300 K", "program": "The DFT code and BoltzTraP2 26.3.1", "known_error": "In our tests against HSE06 with spin–orbit coupling, r²SCAN's mean masses were 8% off for the electrons of 12 semiconductors and 13% off for the holes of nine, which were mostly too light."}, "notes": ["The distance to the next band is the least at one k-point, among the states within 0.1 eV of the edge.", "Spin–orbit coupling on its heavy atoms can change the masses markedly.", "The remaining notes are on the crystal's structure and ground state.", "The gap in r²SCAN is typically 20 to 30% too narrow, by our tests.", "With spin–orbit coupling a gap in r²SCAN is usually too narrow, so it needn't be nearer the real one than the gap without."], "caution": "The crystal's structure or ground state is in some doubt; see the notes after the results.", "values": {"electron_mass_mₑ": 0.46, "electron_density_of_states_mass_mₑ": 1.5, "effective_density_of_conduction_states_at_300_K_per_cm3": 4.6e+19, "conduction_bottom_at": "Γ", "distance_to_the_next_conduction_band_eV": 0.0, "hole_mass_mₑ": 2.0, "hole_density_of_states_mass_mₑ": 7.2, "effective_density_of_valence_states_at_300_K_per_cm3": 4.9e+20, "valence_top_at": "R", "distance_to_the_next_valence_band_eV": 0.0}, "measured": ["The measured electron mass is 0.8 mₑ, of the heavier of two degenerate bands (quoted by Harashima et al., arXiv:1205.0197, 2012).", "The measured electron mass is 0.55 mₑ, for the lighter of the two degenerate bands, on a bulk crystal (quoted by Harashima et al., arXiv:1205.0197, 2012).", "A mass that is measured cold, with few carriers, is for the band's edge, and in a polar crystal is raised by phonons, unless it has been corrected for that. A light band usually flattens away from its edge, so a mean over warm carriers is somewhat heavier.", "Measured: electron mass 0.8 m_e (perovskite, density-of-states, Seebeck coefficient).", "Measured: electron mass 0.69 m_e (perovskite)."], "structure": {"cell": {"a": 3.99}, "sites": [["K", "1a", 0, 0, 0], ["Ta", "1b", 0.5, 0.5, 0.5], ["O", "3c", 0, 0.5, 0.5]], "relaxed_in": "r²SCAN", "starting_structure": "a calculated one from the Open Quantum Materials Database"}, "ground_state": {"method": "r²SCAN", "program": "dft", "energy_above_hull_meV_per_atom": 0, "magnetic_order": "none"}, "notes_on_the_results": {"notes": ["Three bands meet at the valence top, to within 5 meV.", "The remaining notes are on the crystal's structure and ground state.", "The crystal's relaxation began in space group P4mm with 5 atoms in the primitive cell, and ended within 0.03 Å of the higher symmetry of space group Pm-3m.", "Learned potentials relaxed some other structures of this formula and put them higher, and DFT didn't calculate them, so one may still be lower."]}, "run_times": {"this_property": ["r²SCAN single point with band energies, 7 runs (5 atoms, 128 k-points): from 3 s (bands at 1 k-point) to 13 s (bands at 320 k-points) on 4 vCPUs (Intel Xeon), summing to 61 s.", "BoltzTraP2, band interpolation and Boltzmann transport (5 atoms, 6 bands, 739 irreducible k-points): 58 s on 4 vCPUs (Intel Xeon).", "Together these used 7.9 vCPU-minutes."]}}